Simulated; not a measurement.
{"property": "adsorption energy", "adsorbate": "Zr(NEtMe)4", "adsorbate_name": "tetrakis(ethylmethylamido)zirconium", "adsorbate_formula": "C12H32N4Zr", "surface": "bare W(110)", "series": ["Adsorption of compounds of Zr on bare W(110), changing the ligands", "Adsorption of Zr(NEtMe)4 on the close-packed faces of bare metals, changing the metal", "Adsorption of Zr(NEtMe)4 on the metals, nitrides and oxides that meet in selective deposition, changing the surface"], "definition": "The energy of the slab with one adsorbate, less those of the relaxed clean slab and the free adsorbate, so that a negative one means binding. It has no zero-point, thermal or spin–orbit term.", "method": "Plane-wave PAW DFT, with a dipole correction and Gaussian smearing of 0.2 eV, extrapolated to none. r²SCAN+rVV10 relaxed the slabs at a cutoff of 570 eV with a shifted 2×2 mesh, and their energies are single points with a shifted 3×3 mesh. rev-vdW-DF2 and vdW-DF2 each relaxed the lowest structure and its references again, with no search of its own (so a looser form may be lower in it) and with the slab scaled to its own lattice, at 510 eV (570 for vdW-DF2). The free adsorbate is in a box, at Γ with 0.01 eV of smearing, relaxed from a conformer that the learned potential OrbMol chose. The DFT code's cutoffs are the middle of a smooth edge, and its single points have its search for lower electronic states. The slab's runs have no spin.", "slab": "The slab was cut from the bulk crystal, with 4 atomic layers. The lowest 2 are held at the bulk's places. Its pattern was then repeated in a wider cell. Its cell has 84 W, and one adsorbate on one side, which is 0.67 per nm².", "search": "The learned potential PET-MAD with D3 and another learned potential proposed poses from 240 starts and 48 further moves. DFT took a few steps in 7 trials, and went on to relax 4. The search was for the whole molecule, and didn't look for its reactions, whose products may lie much lower. Whichever whole structure was lowest was relaxed further, with a tolerance of 0.005 eV/Å. DFT also started from the structure that was found for Hf(NEtMe)4 on the same slab, with its metal replaced. Starts were put in contact, so a barrier may lie between the gas and a structure here.", "known_errors": "Against 16 measured energies of NH₃ and small organic molecules on Cu, Ag, Au and Pt, r²SCAN+rVV10 failed our check. It missed them by 0.22 eV on average (31% of their mean), always binding too strongly, and changes between like cases by 0.22 eV (42%). The other methods' errors in the energies were 11% in rev-vdW-DF2, 34% in vdW-DF2 and 55% in RPBE (4 cases). None of those adsorbates had Zr. Against the RPA on its own structures, on Cu, Ru, Mo and TiN, r²SCAN+rVV10 bound molecules more strongly by 0.42 eV on average (44%, in 38 cases), and atoms and radicals by 0.45 eV (12%, in 17). rev-vdW-DF2 did so by 21% and 13%. In 70 random cases, two searches that were at least as thorough as this one differed by over 0.05 eV in five (by up to 1.2 eV, or about 50%), and in a sixth only one of them found a minimum with the molecule whole. So a lower structure is missed in a few per cent or more. In 25 cases, 1.3 to 2 times the area moved the energy by 0.02 eV on average (1%), and 0.19 at most. On ten metallic faces two more held layers moved CO's and O's energies by 0.06 eV on average (2%), and by 0.13 at most.", "adsorption_energy_eV": {"r²SCAN+rVV10": -4.05, "rev-vdW-DF2": -3.55, "vdW-DF2": -1.81}, "agreement": "The 3 functionals agree on the sign. They span 2.24 eV, or 55% of r²SCAN+rVV10's value.", "log10_of_the_desorption_rate_per_s": {"about": "Only an estimate, which takes the binding energy for the barrier. Its prefactor of 1e16 per second is assumed, and could be off by two or three powers of ten. Each 0.1 eV of error in the energy is about another, and r²SCAN+rVV10 mostly binds too strongly, so the true rate is probably higher, and may lie outside the range. A reaction may come first.", "150 °C": {"r²SCAN+rVV10": -32, "range_over_the_functionals": [-32, -6]}, "300 °C": {"r²SCAN+rVV10": -20, "range_over_the_functionals": [-20, 0]}}, "in_r²SCAN+rVV10": {"geometry": {"about": "A bond here is a distance within 0.4 Å of the sum of two covalent radii, or 0.3 Å with H.", "binding": "3 of its N are each bonded to 1 W of the surface; 1 of its H is bonded to 1 W of the surface; 1 of its C is bonded to 1 W of the surface.", "bonds_to_the_surface": {"adsorbate N (which had bonds to 2 C and 1 Zr) to surface W": {"ang": [2.27, 2.31, 2.33], "bond_index_ICOBI": [0.42, 0.38, 0.38]}, "adsorbate H (which had bonds to 1 C) to surface W": {"ang": [2.09], "bond_index_ICOBI": [0.08]}, "adsorbate C (which had bonds to 1 C, 2 H and 1 N) to surface W": {"ang": [2.74], "bond_index_ICOBI": [0.08]}}, "height_of_its_lowest_N_over_the_outermost_W_ang": 2.34, "its_most_changed_bonds_free_and_adsorbed_ang": {"Zr–N": [[2.054, 2.208], [2.072, 2.195], [2.076, 2.186], [2.063, 2.105]], "C–H": [[1.104, 1.143], [1.102, 1.125], [1.091, 1.108], [1.101, 1.086]], "C–N": [[1.449, 1.488], [1.45, 1.481], [1.446, 1.465], [1.45, 1.468]]}, "largest_move_in_the_slab_but_for_H_ang": {"W": 0.19}, "shortest_distance_to_its_periodic_images_ang": 4.29}, "parts_of_the_energy_eV": {"straining_the_slab": 0.54, "straining_the_adsorbate": 1.75, "between_its_periodic_images_without_the_slab": -0.02, "joining_the_two_in_those_shapes": -6.32}, "rVV10's_term_within_the_whole_eV": -1.63, "bader_charges_e": {"net_on_the_adsorbate's_atoms": -0.4, "at_its_closest_bonds_before_and_after": {"adsorbate N (which had bonds to 2 C and 1 Zr)": [-1.26, -1.23], "adsorbate H (which had bonds to 1 C)": [-0.03, -0.07], "adsorbate C (which had bonds to 1 C, 2 H and 1 N)": [0.43, 0.3], "surface W": [-0.06, 0.2]}}, "dipole_of_the_free_adsorbate_debye": 0.41, "work_function_clean_and_covered_eV": [4.99, 3.24], "d_band_centre_of_the_clean_site_from_the_fermi_level_eV": {"W": 0.01}, "other_relaxed_structures": [{"binding": "3 of its N are each bonded to 1 W of the surface.", "closest_bonds": ["adsorbate N (which had bonds to 2 C and 1 Zr) to surface W, 2.29 Å", "adsorbate N (which had bonds to 2 C and 1 Zr) to surface W, 2.31 Å"], "energy_from_the_same_zero_eV": -4.0}, {"binding": "Its Zr is bonded to 1 W of the surface; 3 of its N are each bonded to 1 W of the surface; 2 of its H are each bonded to 1 W of the surface; 1 of its C is bonded to 1 W of the surface.", "closest_bonds": ["adsorbate Zr (which had bonds to 4 N) to surface W, 2.99 Å", "adsorbate N (which had bonds to 2 C and 1 Zr) to surface W, 2.31 Å"], "energy_from_the_same_zero_eV": -3.87}], "structure": {"about": "In Å, from the slab's nearest atom, with z along the outward normal.", "cell_ang": [[12.938, 0.0, 0.0], [-5.986, 11.47, 0.0], [0.0, 0.0, 31.0]], "adsorbate": ["Zr -3.29 -2.43 2.72", "C -4.17 -0.50 6.54", "C -2.96 -1.13 5.85", "N -3.28 -2.08 4.80", "C -3.81 -3.31 5.36", "H -4.74 0.11 5.84", "H -4.85 -1.25 6.96", "H -3.84 0.14 7.36", "H -2.34 -1.62 6.61", "H -2.36 -0.33 5.43", "H -4.02 -4.06 4.58", "H -3.09 -3.80 6.05", "H -4.75 -3.18 5.90", "C -0.17 -0.27 4.01", "C -0.69 -0.49 2.60", "N -2.13 -0.58 2.35", "C -2.76 0.66 2.79", "H -0.47 -1.08 4.68", "H -0.49 0.68 4.44", "H 0.92 -0.25 3.96", "H -0.29 0.41 2.03", "H -0.21 -1.39 2.21", "H -2.55 0.89 3.84", "H -3.84 0.64 2.66", "H -2.34 1.54 2.23", "C -0.51 -4.17 4.45", "C -0.73 -4.19 2.94", "N -2.12 -4.26 2.46", "C -2.69 -5.54 2.91", "H -0.79 -5.11 4.93", "H -1.08 -3.35 4.92", "H 0.55 -4.01 4.64", "H -0.25 -3.30 2.51", "H -0.17 -5.05 2.52", "H -3.74 -5.63 2.64", "H -2.57 -5.68 3.99", "H -2.15 -6.39 2.43", "C -7.48 -0.89 3.16", "C -5.97 -1.03 3.08", "N -5.46 -2.27 2.43", "C -6.17 -3.42 3.00", "H -7.75 0.14 3.42", "H -7.93 -1.56 3.88", "H -7.99 -1.14 2.20", "H -5.57 -0.99 4.10", "H -5.58 -0.17 2.53", "H -7.19 -3.53 2.58", "H -6.27 -3.32 4.09", "H -5.66 -4.35 2.76"], "nearest_atoms_of_the_slab": ["W 0.00 0.00 0.00", "W -5.09 -2.18 0.19", "W -2.74 1.66 -0.01", "W -7.77 -0.57 -0.01", "W -2.55 -1.11 0.14", "W -2.31 -3.87 0.16", "W -2.15 -6.61 -0.02", "W 0.37 -5.50 -0.02", "W -7.59 -3.32 -0.03", "W 0.19 -2.78 -0.05", "W -5.27 0.54 -0.04", "W -4.85 -4.93 -0.02", "W -0.22 2.73 0.00", "W -10.27 -1.67 -0.03", "W -4.67 -7.68 -0.01", "W 2.49 1.08 0.00", "W -7.37 -6.04 0.00", "W -2.92 4.36 0.01", "W -1.97 -9.31 0.00"]}}, "as_the_other_functionals_relaxed_it": {"rev-vdW-DF2": {"lattice_longer_by_percent": 0.3, "binding": "3 of its N are each bonded to 1 W of the surface; 1 of its H is bonded to 1 W of the surface.", "bond_from_its_N_to_W_ang": 2.27}, "vdW-DF2": {"lattice_longer_by_percent": 2.7, "binding": "Its Zr is bonded to 1 W of the surface; 2 of its N are each bonded to 1 W of the surface.", "bond_from_its_Zr_to_W_ang": 3.33}}, "orbital_levels_from_the_vacuum_eV": {"about": "An empty level within 1.2 eV of the vacuum is left out.", "r²SCAN+rVV10": {"free_adsorbate": {"highest_filled": -4.65}}}, "runs_below": "They are those on the slab with its adsorbate, and any that ran out of memory. The references' had like inputs, and are left out with their warnings. The first steps were stopped after six on purpose, which the DFT code can call a failure.", "run_times": ["relaxations with a learned potential, and not DFT (133 atoms): 71 s on one shared H100.", "search for poses with the learned potential PET-MAD-S 1.6.0 and D3 (133 atoms): 3,225 s on 16 vCPUs (AMD EPYC).", "r²SCAN+rVV10 first steps from several poses in the DFT code, 2 runs (133 atoms): 1,555 to 2,773 s each on 8 vCPUs (AMD EPYC).", "r²SCAN+rVV10 relaxation, 5 runs (133 atoms): 671 to 2,982 s each on 8 vCPUs (AMD EPYC, AMD EPYC 9755).", "run in the DFT code that needed more memory: 1,313 s on 16 vCPUs (AMD EPYC 9755).", "r²SCAN+rVV10 single point (133 atoms): 401 s on 32 vCPUs (AMD EPYC).", "r²SCAN+rVV10 single point, 2 runs (133 atoms): 617 to 1,062 s each on 16 vCPUs (AMD EPYC, AMD EPYC 9755).", "rev-vdW-DF2 relaxation (133 atoms): 981 s on 8 vCPUs (AMD EPYC 9755).", "rev-vdW-DF2 single point (133 atoms): 271 s on 16 vCPUs (AMD EPYC 9755).", "run in the DFT code that needed more memory: 188 s on 8 vCPUs (AMD EPYC 9755).", "vdW-DF2 relaxation (133 atoms): 1,936 s on 16 vCPUs (AMD EPYC 9755).", "vdW-DF2 single point (133 atoms): 359 s on 16 vCPUs (AMD EPYC 9755)."]}